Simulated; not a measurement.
{"formula": "RbZn4As3", "space_group": "P4/mmm", "property": "band gap under pressure", "method": {"name": "r²SCAN, from cells of slightly less and more volume with the shape and atoms relaxed, at 0 K", "program": "dft", "known_error": "In our tests of r²SCAN on nine mostly stiff crystals without moments, the gap's dE/d ln V was on average 1.0 eV from the measured one and its dE/dP 7 meV per GPa, though a soft crystal's error per GPa can be many times that."}, "caution": "The crystal's structure or ground state is in some doubt; see the notes after the results.", "values": {"gap_slope_with_pressure_meV_per_GPa": 28.4, "gap_slope_with_log_volume_eV": -1.04, "least_direct_gap_slope_with_log_volume_eV": -1.04, "hydrostatic_bulk_modulus_GPa": 36.8}, "structure": {"cell": {"a": 4.147, "c": 10.429}, "sites": [["Rb", "1a", 0, 0, 0], ["Zn", "4i", 0, 0.5, 0.3426], ["As", "1b", 0, 0, 0.5], ["As", "2h", 0.5, 0.5, 0.2109]], "relaxed_in": "r²SCAN", "starting_structure": "a measured one from the Crystallography Open Database"}, "ground_state": {"method": "r²SCAN", "program": "dft", "energy_above_hull_meV_per_atom": 0, "band_gap_eV": 0.3, "magnetic_order": "none"}, "notes_on_the_results": {"notes": ["With 1% less and more volume (steps of 0.01 in ln V), and the shape and atoms relaxed, the pressure changes by +0.38 and −0.36 GPa, which is a bulk modulus of 36.8 GPa. Each 1% of volume changes a by 0.24% and c by 0.52%.", "The r²SCAN gap changes by +10 meV when squeezed and by −11 meV when stretched, so dE/d ln V is −1.04 eV and dE/dP is 28.4 meV per GPa.", "The gap stays direct, so the least direct gap has nearly the same slope.", "The remaining notes are on the crystal's structure and ground state.", "Learned potentials relaxed some other structures of this formula and put them higher, and DFT didn't calculate them, so one may still be lower.", "In r²SCAN, a gap as narrow as this crystal's is often half the real one, or less."]}, "run_times": {"this_property": ["r²SCAN relaxation in a fixed cell, 5 runs (8 atoms, 256 k-points): from 12 s (1 step) to 26 s (3 steps) on 4 vCPUs (AMD EPYC), summing to 95 s.", "r²SCAN single point with band energies, 3 runs (8 atoms, 128 k-points): from 16 s (bands at 91 k-points) to 16 s (bands at 85 k-points) on 4 vCPUs (AMD EPYC), summing to 48 s.", "Together these used 9.5 vCPU-minutes."]}}